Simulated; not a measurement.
{"formula": "Sr3RuO6", "space_group": "P1", "property": "Mössbauer parameters", "of": {"nucleus": "99Ru"}, "method": {"name": "r²SCAN", "program": "dft", "known_error": "In our tests its isomer shifts missed 11 measured ones by 0.06 mm/s on average, of a range of 1.9."}, "notes": ["The parameters are for atoms at rest. Velocities are for the γ ray of 89.4 keV. The coupling is eQVzz, for the excited level's tabulated quadrupole moment Q of +231 mb (Stone, IAEA, INDC(NDS)-0833, 2021). A site's number counts its element's sites in the structure's order.", "The hyperfine field rests on the calculated magnetic order, leaves out its orbital and dipolar parts, which can be as large, and isn't given as a value. In our tests on two oxides, with parallel spins, it was 0.9 and 2.9 times the measured one.", "The isomer shift is against Ru metal, from the density at the nucleus by a straight line that is fitted to the measured shifts of 11 sites. Four of those are complex ions, which we calculated in salts of our own choice. We haven't compared this nucleus's calculated couplings with measured ones.", "The gradients are those of the magnetic state, whose order, uneven filling of the orbitals or slight distortion can give a site a gradient or an asymmetry that the structure's symmetry forbids.", "The gradient at Ru depends on how its open d shell is filled, which spin–orbit coupling, left out here, can change. In our tests on four salts of Fe with nearly degenerate d orbitals, the splittings were mostly 1.6 to 3 times too large.", "Where the asymmetry is near 1, the signs and Vzz's axis say little.", "The remaining notes are on the crystal's structure and ground state.", "Without a U, r²SCAN can turn an insulating oxide or halide with moments into a metal.", "r²SCAN can give a metal moments that are too large, or that the real one lacks, and can choose the wrong order."], "caution": "The crystal's structure or ground state is in some doubt; see the notes after the results.", "structure": {"cell": {"a": 10.19, "b": 9.986, "c": 10.17, "alpha": 79.42, "beta": 69.4, "gamma": 59.84}, "sites": [["Sr", "1a", 0, 0, 0], ["Sr", "1a", -0.0249, 0.9707, 0.3469], ["Sr", "1a", 0.0106, 0.3413, 0.0302], ["Sr", "1a", 0.0618, 0.6685, 0.8147], ["Sr", "1a", 0.1586, 1.0123, 0.5919], ["Sr", "1a", 0.2871, 0.2878, 0.3392], ["Sr", "1a", 0.3006, 0.6275, 0.4522], ["Sr", "1a", 0.3275, 0.6983, 0.0859], ["Sr", "1a", 0.3907, 1.0206, 0.8363], ["Sr", "1a", 0.3743, 0.3893, 0.9513], ["Sr", "1a", 0.5131, 0.2829, 0.5851], ["Sr", "1a", 0.5929, 0.9241, 0.4481], ["Sr", "1a", 0.6029, 0.6855, 0.259], ["Sr", "1a", 0.666, 0.983, 0.0333], ["Sr", "1a", 0.6898, 0.6485, 0.8962], ["Sr", "1a", 0.7899, 0.2945, 0.7855], ["Sr", "1a", 0.8745, 0.3601, 0.4006], ["Sr", "1a", 0.9136, 0.6425, 0.5544], ["Ru", "1a", 0.1462, 0.313, 0.6882], ["Ru", "1a", 0.3133, 1.0069, 0.1855], ["Ru", "1a", 0.4745, 0.6616, 0.6947], ["Ru", "1a", 0.6413, 0.3224, 0.2086], ["Ru", "1a", 0.819, 0.9896, 0.6841], ["Ru", "1a", 0.9714, 0.6657, 0.1914], ["O", "1a", 0.0316, 0.3237, 0.5643], ["O", "1a", 0.0311, 0.8231, 0.5783], ["O", "1a", 0.0853, 0.4452, 0.1866], ["O", "1a", 0.0701, 0.1789, 0.8219], ["O", "1a", 0.077, 0.6814, 0.3042], ["O", "1a", 0.1429, 0.1275, 0.3292], ["O", "1a", 0.1329, 0.6773, 0.0193], ["O", "1a", 0.1858, 1.0119, 0.08], ["O", "1a", 0.2187, 0.442, 0.5514], ["O", "1a", 0.2519, 0.3173, 0.8159], ["O", "1a", 0.3063, 0.816, 0.8122], ["O", "1a", 0.2975, 0.8285, 0.287], ["O", "1a", 0.3397, 0.128, 0.5951], ["O", "1a", 0.3546, 0.1566, 0.0698], ["O", "1a", 0.3589, 0.5576, 0.7002], ["O", "1a", 0.4228, 0.4441, 0.2026], ["O", "1a", 0.4286, 0.7643, 0.5288], ["O", "1a", 0.4648, 0.987, 0.2724], ["O", "1a", 0.4951, 0.8492, 0.0502], ["O", "1a", 0.5235, 0.544, 0.8731], ["O", "1a", 0.5974, 0.7654, 0.6838], ["O", "1a", 0.5821, 0.1943, 0.3374], ["O", "1a", 0.5929, 0.4422, 0.3726], ["O", "1a", 0.6171, 0.1583, 0.7939], ["O", "1a", 0.6603, 0.4982, 0.6134], ["O", "1a", 0.6992, 0.2158, 0.0468], ["O", "1a", 0.6909, 0.4761, 0.0996], ["O", "1a", 0.7334, 0.9816, 0.5512], ["O", "1a", 0.7751, 0.8398, 0.8009], ["O", "1a", 0.8081, 0.6481, 0.3627], ["O", "1a", 0.8583, 0.666, 0.0715], ["O", "1a", 0.8607, 0.2118, 0.2102], ["O", "1a", 0.8691, 0.1437, 0.5669], ["O", "1a", 0.8464, 0.8874, 0.1971], ["O", "1a", 0.9272, 0.9869, 0.8082], ["O", "1a", 0.9581, 0.4914, 0.7873]], "relaxed_in": "r²SCAN", "starting_structure": "a guess, made by putting other elements into another crystal's structure, and relaxing or resizing it with learned potentials"}, "values": {"sites": {"Ru1": {"isomer_shift_mm_per_s": 0.12, "quadrupole_coupling_mm_per_s": -0.1, "Vzz_1e21_V_per_m2": -1.23, "asymmetry": 0.31, "Vzz_axis": "at 22° to its shortest bond (to O)", "contact_hyperfine_field_T": null}, "Ru2": {"isomer_shift_mm_per_s": 0.36, "quadrupole_coupling_mm_per_s": -0.95, "Vzz_1e21_V_per_m2": -12.2, "asymmetry": 0.39, "Vzz_axis": "towards a neighbouring O", "contact_hyperfine_field_T": null}, "Ru3": {"isomer_shift_mm_per_s": 0.54, "quadrupole_coupling_mm_per_s": 0.44, "Vzz_1e21_V_per_m2": 5.73, "asymmetry": 0.92, "Vzz_axis": "towards a neighbouring O", "contact_hyperfine_field_T": null}, "Ru4": {"isomer_shift_mm_per_s": 0.43, "quadrupole_coupling_mm_per_s": -0.76, "Vzz_1e21_V_per_m2": -9.87, "asymmetry": 0.23, "Vzz_axis": "towards a neighbouring O", "contact_hyperfine_field_T": null}, "Ru5": {"isomer_shift_mm_per_s": 0.25, "quadrupole_coupling_mm_per_s": -0.1, "Vzz_1e21_V_per_m2": -1.25, "asymmetry": 0.54, "Vzz_axis": "at 53° to its shortest bond (to O)", "contact_hyperfine_field_T": null}, "Ru6": {"isomer_shift_mm_per_s": 0.29, "quadrupole_coupling_mm_per_s": -0.8, "Vzz_1e21_V_per_m2": -10.4, "asymmetry": 0.34, "Vzz_axis": "towards a neighbouring O", "contact_hyperfine_field_T": null}}, "mean_isomer_shift_mm_per_s": 0.33}, "ground_state": {"method": "r²SCAN", "program": "dft", "energy_above_hull_meV_per_atom": 0, "magnetic_order": "ferrimagnetic", "kind_of_order_is_decided_in_this_method": false}, "notes_on_the_results": {"notes": ["At Ru1 the calculation gives a contact hyperfine field of +48.0 T, counted as positive along the crystal's net spin moment.", "At Ru2 the calculation gives a contact hyperfine field of −32.8 T, counted as positive along the crystal's net spin moment.", "At Ru3 the calculation gives a contact hyperfine field of +17.8 T, counted as positive along the crystal's net spin moment.", "At Ru4 the calculation gives a contact hyperfine field of −26.3 T, counted as positive along the crystal's net spin moment.", "At Ru5 the calculation gives a contact hyperfine field of −40.1 T, counted as positive along the crystal's net spin moment.", "At Ru6 the calculation gives a contact hyperfine field of −34.7 T, counted as positive along the crystal's net spin moment.", "By Löwdin's projections, Ru2's d orbitals hold 5.91 electrons, and dxy + dx²−y² − (dxz + dyz)/2 − dz² is −0.32, with z along the axis of Vzz; Ru4's d orbitals hold 5.84 electrons, and dxy + dx²−y² − (dxz + dyz)/2 − dz² is −0.27, with z along the axis of Vzz; Ru6's d orbitals hold 5.89 electrons, and dxy + dx²−y² − (dxz + dyz)/2 − dz² is −0.32, with z along the axis of Vzz. These counts move charge from anions to cations, so they compare only between sites with like neighbours, and to about 0.03 electron. A positive imbalance makes Vzz more positive, but uneven p orbitals, which aren't counted, often outweigh it.", "The remaining notes are on the crystal's structure and ground state.", "The crystal's relaxation moved far from the starting structure.", "The magnetic order is undecided, since the lowest states are too close to rank with confidence.", "The ground state leaves out spin–orbit coupling, which is strong on Ru, and can change or remove the moments, and with them the order and any gap."]}, "run_times": {"this_property": ["r²SCAN single point with electric field gradients, 2 runs (60 atoms, spin-polarised): 12 min (64 k-points) and 51 min (150 k-points) on 16 vCPUs (AMD EPYC).", "r²SCAN single point (60 atoms, 180 k-points, spin-polarised): 18 min on 32 vCPUs (AMD EPYC).", "Together these used 26 vCPU-hours."]}}